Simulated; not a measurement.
{"formula": "NaTi5Se8", "space_group": "C2/m", "property": "magnetic moments under pressure", "method": {"name": "r²SCAN, from cells of slightly less and more volume with the shape and atoms relaxed, at 0 K", "program": "dft", "known_error": "In our tests of r²SCAN on three strongly magnetic metals, the net moment's fall with pressure was within 12% of the measured one in two of them, but three times too small in YFe₂, and in 29 crystals whose d ln m/d ln V was 1 or more, another meta-GGA found no magnetic order in half, and typically differed by a factor of two in the rest."}, "notes": ["The remaining notes are on the crystal's structure and ground state.", "Without a U, r²SCAN can turn an insulating sulfide or selenide with moments into a metal, as r²SCAN did GaV₄S₈ in our tests, though most such metals had no gap in HSE06 either.", "r²SCAN can give a metal moments that are too large, or that the real one lacks, and can choose the wrong order."], "caution": "The crystal's structure or ground state is in some doubt; see the notes after the results.", "values": {"log_moment_slope_with_log_volume": 1.26, "hydrostatic_bulk_modulus_GPa": 51.0}, "structure": {"cell": {"a": 18.872, "b": 3.623, "c": 9.08, "beta": 104.78}, "sites": [["Na", "2a", 0, 0, 0], ["Ti", "2d", 0, 0.5, 0.5], ["Ti", "4i", 0.1488, 0, 0.4812], ["Ti", "4i", 0.2097, 0, 0.8523], ["Se", "4i", 0.0748, 0, 0.6714], ["Se", "4i", 0.2616, 0, 0.3446], ["Se", "4i", 0.3403, 0, 0.0037], ["Se", "4i", 0.4185, 0, 0.6944]], "relaxed_in": "r²SCAN", "starting_structure": "a calculated one from the Materials Project"}, "ground_state": {"method": "r²SCAN", "program": "dft", "energy_above_hull_meV_per_atom": 16, "magnetic_order": "ferromagnetic", "kind_of_order_is_decided_in_this_method": false}, "notes_on_the_results": {"notes": ["With 2% less and more volume (steps of 0.02 in ln V), and the shape and atoms relaxed, in the same magnetic order, the pressure changes by +1.08 and −0.96 GPa, which is a bulk modulus of 51.0 GPa. Each 1% of volume changes a by 0.36%, b by 0.28% and c by 0.38%, and the angles too.", "The integral of the spin density's size, which is 0.34 μB per atom, changes by −1.97% when squeezed and by +3.07% when stretched, so d ln m/d ln V is 1.26. The net moment changes by −0.066 and +0.110 μB per formula unit.", "The remaining notes are on the crystal's structure and ground state.", "The magnetic order is undecided, since the lowest states are too close to rank with confidence."]}, "run_times": {"this_property": ["r²SCAN relaxation in a fixed cell, 7 runs (14 atoms, 360 k-points, spin-polarised): from 44 s (1 step) to 2.9 min (5 steps) on 16 vCPUs (AMD EPYC), summing to 11 min."]}}